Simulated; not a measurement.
{"formula": "Li2Pb3ZrSe6", "space_group": "C2/m", "property": "Bader charges", "method": {"name": "r²SCAN+rVV10, with Bader's analysis of the density", "program": "our DFT code", "known_error": "In our tests on over 100 crystals, our DFT code's and VASP's mean charges of an element differed by 0.01 e in the median, and by about 0.3 e at most, in perchlorates, where our DFT code's match a calculation with all the electrons."}, "notes": ["A Bader charge is not an oxidation state: in a salt it's usually smaller, and in an alloy it also counts how the atoms share the space.", "Our own script averages the atoms' charges, and gives any maximum of the density on a bond between two like atoms of a non-metal or metalloid to those atoms.", "The values leave out spin–orbit coupling.", "The remaining notes are on the crystal's structure and ground state.", "Without spin–orbit coupling, the gap in r²SCAN+rVV10 of a compound of Pb, Bi or Po can be far wider than the real one, as it is in PbTe and Bi₂Te₃.", "With spin–orbit coupling a gap in r²SCAN+rVV10 is usually too narrow, so it needn't be nearer the real one than the gap without."], "structure": {"cell": {"a": 7.101, "b": 12.276, "c": 7.224, "beta": 108.5}, "sites": [["Li", "4g", 0, 0.1728, 0], ["Pb", "2c", 0, 0, 0.5], ["Pb", "4h", 0, 0.3338, 0.5], ["Zr", "2b", 0, 0.5, 0], ["Se", "4i", 0.2583, 0, 0.229], ["Se", "8j", 0.2334, 0.3416, 0.2151]], "relaxed_in": "r²SCAN+rVV10", "starting_structure": "a calculated one from the Alexandria database"}, "values": {"mean_charges_e": {"Li": 0.91, "Pb": 0.96, "Zr": 2.05, "Se": -1.12}, "mean_basin_volumes_Å3": {"Li": 4.2, "Pb": 24.8, "Zr": 13.9, "Se": 33.7}}, "ground_state": {"method": "r²SCAN+rVV10", "program": "our DFT code", "energy_above_hull_meV_per_atom": 45, "magnetic_order": "none"}, "run_times": {"this_property": ["Our DFT code, r²SCAN+rVV10 single point with Bader charges (12 atoms, 135 k-points): 27 s on 16 vCPUs (Intel Xeon)."]}}